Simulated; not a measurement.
{"formula": "Y3Cu6Sn5", "space_group": "Immm", "property": "relaxed structure and formation energy", "method": {"name": "r²SCAN", "program": "dft", "known_error": "On alloys and other crystals with few anions or none in our tests, it missed measured formation enthalpies by 0.05 eV per atom and volumes by 1.5% on average. Its competing phases and elements may have used any of our builds. Put on one zero, their energies agreed within 0.13 meV per atom in nine of ten, but about one magnetic run in fifty ended in another state."}, "notes": ["A learned potential took the relaxation's first steps, and DFT finished it. No distortion of lower symmetry was looked for, except any that an order of spins or orbitals brings, so the crystal may be unstable against one.", "The values with spin–orbit coupling rest on a further run, with no atom moved. All the others leave it out.", "The hull is built from a list of measured and predicted phases of these elements, in the same method. Most of those were relaxed by a learned potential and then loosely by DFT, which in a few left the potential's cell as it was.", "In our tests the cohesive energies of 22 transition metals missed by 0.4 eV per atom on average, and a compound carries its elements' errors in proportion.", "The states at the Fermi level are averaged over about 0.1 eV.", "A label such as Y1 counts that element's sites, in the structure's order.", "The formation energy is relative to hcp Y (ferromagnetic in r²SCAN, unlike the real metal; the moments lower that metal by about 40 meV per Y atom), fcc Cu and grey Sn.", "Our list of phases has no other structure of this formula, so none was compared.", "r²SCAN puts grey tin, the reference for Sn, about 0.1 eV per atom too far below white tin, the metal (against the real difference in Mehl et al., arXiv:2010.07168). So a metal's formation energy can be about 0.1 eV too high for each Sn atom, as our fit to measured intermetallics also finds, with a wide scatter. That changes its energy above the hull only where elemental Sn is a competing phase."], "values": {"formation_energy_eV_per_atom": -0.426, "energy_above_hull_meV_per_atom": 20, "cohesive_energy_eV_per_atom": 4.14, "band_gap_eV": 0.0, "states_at_fermi_level_per_eV_per_atom": 0.26, "unenhanced_sommerfeld_coefficient_mJ_per_K2_per_mol_of_atoms": 0.61, "density_g_per_cm3": 7.64, "volume_Å3_per_atom": 19.28, "magnetic_order": "none", "formation_energy_with_spin_orbit_eV_per_atom": -0.426, "band_gap_with_spin_orbit_eV": 0.0, "states_at_fermi_level_with_spin_orbit_per_eV_per_atom": 0.26, "dimensions_of_bonding": 3, "is_polar": false, "nearest_neighbours_Å": {"Cu–Sn": 2.59, "Y–Cu": 3.07}, "neighbours": {"Y1": "4 Cu at 3.27 Å and 8 Sn at 3.33 Å", "Y2": "6 Cu (2 at 3.07 and 4 at 3.10 Å) and 8 Sn (6 at 3.21 and 2 at 3.50 Å)", "Cu1": "4 Sn (2 at 2.61 and 2 at 2.88 Å), 4 Cu at 2.69 Å and 2 Y at 3.07 Å", "Cu2": "4 Sn (2 at 2.59, 1 at 2.66 and 1 at 2.74 Å), 2 Cu at 2.69 Å and 3 Y (2 at 3.10 and 1 at 3.27 Å) [1 more Cu at 3.23 Å]", "Sn1": "8 Cu (4 at 2.66 and 4 at 2.88 Å) and 4 Y at 3.21 Å [cuboctahedron]", "Sn2": "4 Cu (2 at 2.59, 1 at 2.61 and 1 at 2.74 Å), 1 Sn at 2.92 Å and 5 Y (2 at 3.21, 2 at 3.33 and 1 at 3.50 Å)"}, "shortest_distances_of_other_pairs_Å": {"Y–Y": 3.99}, "lowest_mixture_of_other_formulas": [{"formula": "Y3Cu4Sn4", "space_group": "Immm", "share_of_atoms": 0.786, "formation_energy_eV_per_atom": -0.567, "structure_is_from": "the Materials Project"}, {"formula": "Cu", "share_of_atoms": 0.143}, {"formula": "Sn", "share_of_atoms": 0.071}], "energy_above_that_mixture_meV_per_atom": 20}, "structure": {"cell": {"a": 4.277, "b": 9.892, "c": 12.757}, "sites": [["Y", "2a", 0, 0, 0], ["Y", "4i", 0, 0, 0.3124], ["Cu", "4h", 0, 0.1945, 0.5], ["Cu", "8l", 0, 0.2868, 0.1267], ["Sn", "2d", 0.5, 0, 0.5], ["Sn", "8l", 0, 0.3523, 0.3358]], "relaxed_in": "r²SCAN", "before_relaxation": {"source": "a calculated one from the Alexandria database", "space_group": "Immm", "cell": {"a": 4.332, "b": 9.96, "c": 12.801}, "sites": [["Y", "2a", 0, 0, 0], ["Y", "4i", 0, 0, 0.3105], ["Cu", "4h", 0, 0.1914, 0.5], ["Cu", "8l", 0, 0.2854, 0.1262], ["Sn", "2d", 0.5, 0, 0.5], ["Sn", "8l", 0, 0.3522, 0.3358]]}}, "notes_on_the_results": {"notes": ["The relaxed crystal is itself among the listed phases, one from Alexandria.", "No lower state came from starting with parallel spins."]}, "run_times": {"relaxation_and_ground_state": ["The learned potential PET-MAD, first guess at the structure, which DFT may not use (14 atoms): 14 s on 4 vCPUs (Intel Xeon).", "r²SCAN single point, 2 runs (14 atoms): 16 s (135 k-points, light settings) and 21 s (40 k-points, spin-polarised) on 4 vCPUs (AMD EPYC).", "r²SCAN single point, 3 runs (14 atoms): from 10 s to 15 s (both of those: 135 k-points, spin-polarised, light settings) on 16 vCPUs (AMD EPYC), summing to 36 s.", "r²SCAN relaxation (14 atoms, 135 k-points, 6 steps): 18 s on 16 vCPUs (AMD EPYC).", "r²SCAN single point with band energies (14 atoms, 160 k-points, bands at 135 k-points): 17 s on 16 vCPUs (AMD EPYC).", "r²SCAN single point with density of states (14 atoms, 81 k-points, 648-point k-mesh for the density of states): 16 s on 16 vCPUs (AMD EPYC).", "r²SCAN+SOC single point with density of states (14 atoms, 81 k-points, 648-point k-mesh for the density of states): 51 s on 16 vCPUs (AMD EPYC).", "Together these used 40 vCPU-minutes."]}}